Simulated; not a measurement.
{"formula": "Au2TiAl", "space_group": "Fm-3m", "property": "surface energy and work function", "of": {"face": "(1 1 1)", "terminations": ["Al, with Au at 0.93 Å beneath it as cut", "Au, with Ti at 0.93 Å beneath it as cut"]}, "method": {"name": "r²SCAN on a slab", "program": "dft", "known_error": "In our r²SCAN tests, work functions were 0.2 eV too low on average and up to 0.7 (37 faces of 16 crystals), and five elements' mean surface energies within 21% of measurement; compounds' are untested."}, "notes": ["The surface stress is rough: in our test on one face of a metal, it went from 0.8 to 1.9 N/m with the mesh and the thickness.", "The cut breaks 22.5 Au–Al (2.78 Å), 16.9 Au–Au (3.21 Å), 16.9 Ti–Al (3.21 Å) and 11.2 Au–Ti (2.78 Å) bonds per nm², for the two new faces together.", "The slab's two sides differ, so its energy and stress are their means, and any pair of numbers is in the order of the terminations.", "The slab is bare and stoichiometric. A learned potential (PET-OMat) chose its cut and starting positions, from which r²SCAN relaxed it, with its middle held. A reconstruction may have been missed, and no other thickness was tried.", "The values leave out spin–orbit coupling."], "caution": "Some of these results are doubtful; see the notes after them.", "structure": {"cell": {"a": 6.412}, "sites": [["Au", "8c", 0.25, 0.25, 0.25], ["Ti", "4a", 0, 0, 0], ["Al", "4b", 0.5, 0.5, 0.5]], "relaxed_in": "r²SCAN", "starting_structure": "a calculated one from the Materials Project", "slab": {"atoms": 16, "thickness_A": 14.8, "surface_cell": {"a": 4.53, "b": 4.53, "gamma": 120.0}}}, "values": {"mean_surface_energy_J_per_m2": 1.29, "work_function_eV": [4.57, 4.76], "mean_tensile_surface_stress_averaged_over_directions_N_per_m": 2.7, "outer_atoms_move_out_from_slab_middle_A": [{"Al": -0.27}, {"Au": -0.35}]}, "ground_state": {"method": "r²SCAN", "program": "dft", "energy_above_hull_meV_per_atom": 41, "magnetic_order": "none"}, "notes_on_the_results": {"notes": ["Another cut of this face, which the learned potential puts about as low or lower, wasn't calculated to the end or failed a check."]}, "run_times": {"this_property": ["The learned potential PET-OMat, first guess at the structure, which DFT may not use (4 atoms): 7 s on 4 vCPUs (Intel Xeon).", "The learned potential PET-OMat, screening and relaxations of candidate slabs, 3 runs (at most 112 atoms): from 24 s (1 face) to 2.3 min (8 faces) on 16 vCPUs, summing to 3.5 min.", "r²SCAN relaxation in a fixed cell, 3 runs (cell with vacuum): from 21 s (20 atoms, 64 k-points, 4 steps) to 39 s (28 atoms, 48 k-points, 5 steps) on 16 vCPUs (AMD EPYC), summing to 87 s.", "r²SCAN single point, 3 runs (cell with vacuum): from 21 s (20 atoms, 144 k-points) to 31 s (28 atoms, 108 k-points) on 16 vCPUs (AMD EPYC), summing to 78 s.", "r²SCAN single point (4 atoms, 3,024 k-points): 30 s on 4 vCPUs (AMD EPYC).", "r²SCAN single point, 5 runs: from 15 s (4 atoms, 2,592 k-points) to 94 s (32 atoms, 84 k-points, cell with vacuum) on 4 vCPUs, summing to 4.0 min.", "r²SCAN relaxation in a fixed cell (16 atoms, 64 k-points, cell with vacuum, 6 steps): 54 s on 4 vCPUs (Intel Xeon 6975P-C).", "r²SCAN relaxation in a fixed cell (32 atoms, 40 k-points, cell with vacuum, 5 steps): 5 s on one H100 GPU.", "Together these used 2.0 vCPU-hours and 5 s of an H100.", "These runs were for 5 cuts of its faces together."]}}